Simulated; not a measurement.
{"material": "amorphous Ge₂₄As₂₀Te₅₆", "nominal_atomic_percent": {"As": 20.0, "Ge": 24.0, "Te": 56.0}, "how_its_cells_were_made": "A learned potential (a NEP) cooled 6 melts of about 100 atoms (starting temperature 1200 K) at 0.7 K/ps, under 0.3 GPa, and another, PET-MAD, annealed them. VASP, in r²SCAN+rVV10 without spin, then relaxed each glass's atoms and volume at 0 K. The melts were cooled under a load, which was chosen to bring six trial glasses near their measured densities. So fast a quench leaves more disorder than a real glass has, and the composition may really crystallise or unmix.", "cell": "Number 5 of 6. One cell's values scatter about the glass's.", "atoms_in_the_cell": {"As": 20, "Ge": 24, "Te": 56}, "structure": {"method": "A learned potential's quench, last relaxed in r²SCAN+rVV10 by our DFT code.", "cubic_cell_side_angstrom": 14.848, "positions_angstrom": {"As": [[12.89, 12.96, 6.78], [3.4, 11.14, 1.7], [3.13, 0.32, 8.74], [4.3, 3.4, 6.33], [11.93, 8.65, 5.33], [2.94, 8.12, 14.82], [1.51, 12.05, 3.02], [0.82, 8.94, 11.92], [6.36, 8.27, 3.12], [0.38, 5.62, 14.49], [4.78, 10.78, 12.9], [12.19, 12.49, 13.1], [3.67, 13.6, 1.3], [2.5, 7.2, 12.58], [5.05, 0.43, 11.58], [8.94, 14.6, 11.7], [4.82, 1.92, 9.58], [9.57, 11.59, 10.89], [10.27, 3.41, 12.24], [2.73, 10.5, 14.28]], "Ge": [[0.42, 12.96, 9.68], [0.89, 11.49, 12.79], [0.44, 6.11, 3.41], [5.93, 10.2, 4.58], [2.62, 1.67, 6.77], [9.71, 14.08, 5.63], [9.81, 3.24, 14.7], [12.81, 5.15, 14.51], [0.9, 8.25, 9.59], [3.04, 3.77, 4.27], [12.27, 4.93, 6.64], [7.47, 12.08, 0.99], [9.81, 5.99, 3.51], [12.5, 6.48, 10.49], [13.03, 12.54, 4.35], [0.03, 13.04, 1.34], [9.81, 9.82, 4.59], [9.3, 5.36, 1.03], [6.18, 13.84, 9.88], [10.98, 1.06, 12.07], [7.23, 1.39, 12.45], [4.34, 8.57, 11.58], [8.57, 3.15, 5.37], [3.14, 7.2, 5.82]], "Te": [[2.64, 12.23, 10.8], [10.0, 9.14, 9.96], [12.23, 2.98, 0.97], [12.11, 0.05, 14.19], [7.04, 6.34, 0.1], [6.99, 3.88, 11.7], [4.23, 1.84, 2.95], [13.58, 14.66, 2.94], [6.48, 9.82, 14.69], [5.65, 13.61, 14.47], [8.68, 12.6, 7.58], [6.25, 7.16, 10.42], [12.49, 0.88, 9.91], [3.4, 8.79, 9.09], [11.92, 0.51, 6.22], [12.22, 7.34, 3.11], [7.89, 9.87, 6.44], [3.58, 5.34, 7.97], [12.8, 4.16, 12.05], [6.88, 4.43, 3.82], [10.42, 12.3, 3.67], [6.76, 6.85, 5.29], [0.11, 5.79, 9.57], [0.43, 3.21, 4.2], [10.94, 6.95, 14.5], [0.52, 7.93, 1.05], [10.59, 7.0, 6.85], [8.8, 8.91, 2.34], [0.04, 0.26, 11.07], [10.73, 3.65, 8.54], [9.86, 11.29, 13.48], [8.64, 7.55, 11.76], [8.13, 4.1, 7.76], [0.44, 7.24, 5.88], [4.45, 3.94, 12.84], [3.5, 9.87, 5.41], [2.81, 3.49, 10.19], [7.78, 0.74, 4.72], [3.29, 6.19, 3.29], [14.48, 10.4, 3.83], [6.19, 12.51, 3.5], [4.92, 13.62, 7.58], [13.33, 11.28, 10.22], [14.06, 9.57, 8.14], [0.25, 2.72, 6.99], [2.83, 0.1, 4.67], [10.99, 3.64, 4.52], [13.22, 11.23, 0.34], [6.98, 11.38, 10.45], [1.18, 3.59, 0.97], [1.63, 14.18, 14.48], [5.13, 4.47, 0.71], [8.01, 1.3, 0.16], [0.6, 13.28, 7.05], [13.31, 8.15, 12.54], [8.43, 0.31, 9.18]]}}, "density": {"method": "The volume that VASP's r²SCAN+rVV10 gave after the learned potential's quench.", "known_error": "It was about 4% under the measured density in 32 chalcogenide glasses and films.", "g_per_cm3": 5.27}, "thermal_conductivity": {"method": "Calculated by the harmonic theory of Allen and Feldman, in r²SCAN+rVV10 without spin, by our plane-wave PAW DFT code. That relaxed the cell's atoms again at its volume, to 0.003 eV/Å, and found its force constants by perturbation theory, at 300 eV and Γ. They were interpolated to 4×4×4 wavevectors, with the long-ranged forces of the Born charges. A mode's diffusivity sums its couplings to the others by the heat flux, and we gave that sum's delta function a Gaussian's standard deviation of 0.31 meV, which is four spacings of the lower half of the modes. The modes have Bose–Einstein statistics, and the structure is frozen at every temperature. Anharmonicity, the long free paths of sound waves, any electrons' heat and a film's interfaces are left out.", "known_error": "It usually reads low, and it failed its check on changes. For about 35 chalcogenide glasses and films at room temperature, it gave a median of about 0.75 of the measured value, and 0.6 to 1.15 for eight in ten. Most bulk selenides read about 0.7, as did Ge₂Sb₂Te₅, the best-measured film, while one laboratory's films and two Te-rich glasses mostly read high. It followed the changes among bulk Ge–Ga–Se glasses, but among like tellurides it did worse than assuming none. Other temperatures are unchecked, and many such glasses soften or crystallise below 600 K.", "at_300_k_w_per_m_k": 0.122, "along_x_y_and_z_at_300_k_w_per_m_k": [0.118, 0.124, 0.123], "by_temperature_w_per_m_k": {"100 K": 0.115, "150 K": 0.119, "200 K": 0.121, "250 K": 0.122, "300 K": 0.122, "400 K": 0.123, "500 K": 0.123, "600 K": 0.123}}, "dielectric_response": {"method": "Perturbation theory in r²SCAN+rVV10 by our DFT code, on one shifted k-point, with the ions' part from the harmonic modes at Γ. One soft mode can dominate that part in a cell.", "known_error": "These weren't checked against measurements, and defect levels in a quenched cell's gap can inflate them. In 99 chalcogenide cells the electronic constant was a median 6% above that of a method in VASP, and the static one 9%. In this cell, the program warned that the k-points may be too few for this response.", "electronic_dielectric_constant": 15.8, "static_dielectric_constant": 24.5, "mean_born_charges_e": {"As": 0.24, "Ge": 1.98, "Te": -0.93}}, "run_times": ["r²SCAN+rVV10 relaxation, perturbation theory with a field and Allen–Feldman sums in our DFT code (100 atoms): 3,111 s on 16 vCPUs (AMD EPYC)."]}